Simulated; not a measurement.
{"formula": "LaVO4", "space_group": "P2_1/c", "property": "relaxed structure and ground state", "method": {"name": "revPBE+D3", "program": "dft", "in_general": "The crystal is relaxed with density functional theory in a plane-wave PAW code, using revPBE+D3, with spin. That is revPBE, a GGA functional, with the D3(BJ) correction for dispersion forces. DFT starts from a learned potential's guess (PET-MAD or PET-OMat) where that lies near the starting structure, and from the starting structure too where the guess goes far. A few collinear magnetic orders are tried wherever a moment survives, and the relaxation keeps the starting symmetry unless such an order lowers it. All this is at 0 K, for perfectly ordered crystals, without zero-point energy, spin–orbit coupling or a Hubbard U."}, "structure": {"cell": {"a": 6.726, "b": 7.288, "c": 8.407, "beta": 125.84}, "sites": [["La", "4e", 0.1737, 0.1564, 0.2766], ["V", "4e", 0.3165, 0.6647, 0.2002], ["O", "4e", 0.1155, 0.6536, 0.6144], ["O", "4e", 0.1821, 0.0018, 0.7559], ["O", "4e", 0.344, 0.6049, 0.018], ["O", "4e", 0.3856, 0.2196, 0.1157]], "relaxed_in": "revPBE+D3", "starting_structure": "a measured one from the Crystallography Open Database", "before_relaxation": {"space_group": "P2_1/c", "cell": {"a": 6.725, "b": 7.283, "c": 8.399, "beta": 125.8}, "sites": [["La", "4e", 0.1726, 0.1572, 0.2762], ["V", "4e", 0.3143, 0.6648, 0.1992], ["O", "4e", 0.1102, 0.6564, 0.6143], ["O", "4e", 0.1829, 0.0021, 0.7554], ["O", "4e", 0.3413, 0.605, 0.0171], ["O", "4e", 0.3902, 0.2205, 0.1179]]}}, "values": {"volume_Å3_per_atom": 13.92, "density_g_per_cm3": 5.05, "formation_energy_eV_per_atom": -2.923, "band_gap_eV": 3.5, "least_direct_gap_eV": 3.58, "magnetic_order": "none"}, "measured": ["Measured at an unlisted temperature: a = 6.725 Å, b = 7.283 Å, c = 8.399 Å and β = 125.80° (Journal of Applied Crystallography, 2010; COD 2300278). The relaxed volume is 0.1% larger. In the measured cell, the relaxed fractional coordinates put every atom within 0.05 Å of its measured place."], "notes_on_the_results": {"notes": ["Relaxed LaVO₄: space group P2_1/c, 24 atoms in the primitive cell, 13.92 Å³ per atom, 5.05 g/cm³", "Neighbours: La has 9 O at 2.49 to 2.94 Å [1 more O at 3.34 Å]. V has 4 O at 1.70 to 1.73 Å [VO₄ tetrahedron, angles 101 to 116°]. O1 has 1 V at 1.72 Å and 3 La (1 at 2.55, 1 at 2.67 and 1 at 2.94 Å). O2 has 1 V at 1.73 Å and 2 La at 2.50 and 2.52 Å. O3 has 1 V at 1.70 Å and 2 La at 2.52 and 2.66 Å. O4 has 1 V at 1.71 Å and 2 La at 2.49 and 2.52 Å. The shortest La–V distance is 3.32 Å.", "Formation energy: −2.923 eV per atom, from double hcp La (space group P6_3/mmc), bcc V (space group Im-3m) and O₂ molecules.", "Magnetism: no moments survive from a start with parallel spins.", "Band gap (revPBE+D3): 3.50 eV, indirect, from the zone-boundary point k = (0.5, 0, 0) to a point near k = (0.5, 0.38, 0). The least direct gap is 3.58 eV, at a point near k = (0.43, 0.11, 0.09). Here k is in the reciprocal axes of the conventional cell."]}, "run_times": {"this_calculation": ["The learned potential PET-OMat, first guess at the structure, which DFT may not use (24 atoms): 13 s on 4 vCPUs (AMD EPYC).", "revPBE+D3 single point, 2 runs (24 atoms): 23 s (36 k-points, spin-polarised) and 26 s (120 k-points) on 4 vCPUs (AMD EPYC).", "revPBE+D3 relaxation (24 atoms, 36 k-points, 6 steps): 23 s on 16 vCPUs (AMD EPYC).", "revPBE+D3 single point with band energies, 2 runs (24 atoms, 36 k-points): 8 s (bands at 47 k-points) and 32 s (bands at 90 k-points) on 16 vCPUs (AMD EPYC).", "revPBE+D3 single point with band energies (24 atoms, 36 k-points, bands at 23 k-points): 14 s on 4 vCPUs (AMD EPYC).", "s-dftd3, D3 dispersion energies at several volumes (24 atoms): 1 s on 4 vCPUs (Intel Xeon).", "Together these used 22 vCPU-minutes."]}}